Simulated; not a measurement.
{"formula": "YSc2IO8", "space_group": "Cmmm", "property": "band gap", "method": {"name": "HSE06, without phonons or spin–orbit coupling, but for the values that name the coupling", "program": "dft", "known_error": "In our tests on 150 semiconductors to which it gave 1 to 4 eV, HSE06 missed the measured gap by 0.3 eV on average, and was up to about 1 eV too narrow in ionic ones."}, "notes": ["HSE06's band edges were sought on its k-mesh, at points where the ground state's bands lie at or near their edges, and where its own levels pointed to a narrower gap. So a place that symmetry doesn't fix is usually taken from those bands, and is only rough.", "The change that spin–orbit coupling makes to the gap is from HSE06 made self-consistent with it.", "Coordinates of k are in the reciprocal axes of the conventional cell."], "values": {"band_gap_eV": 3.29, "gap_type": "indirect", "valence_top_at": "near k = (0.68, 0, 0.5)", "conduction_bottom_at": "zone-boundary point k = (0, 1, 0)", "least_direct_gap_eV": 3.4, "least_direct_gap_at": "zone-boundary point k = (0, 1, 0)", "band_gap_with_spin_orbit_eV": 3.29, "least_direct_gap_with_spin_orbit_eV": 3.41}, "structure": {"cell": {"a": 6.773, "b": 6.788, "c": 6.555}, "sites": [["Y", "2a", 0, 0, 0], ["Sc", "4l", 0, 0.5, 0.2424], ["I", "2d", 0, 0, 0.5], ["O", "4i", 0, 0.3177, 0], ["O", "4j", 0, 0.2773, 0.5], ["O", "8o", 0.1895, 0, 0.2899]], "relaxed_in": "r²SCAN", "starting_structure": "a calculated one from the Alexandria database"}, "ground_state": {"method": "r²SCAN", "program": "dft", "energy_above_hull_meV_per_atom": 34, "band_gap_eV": 2.21, "band_gap_with_spin_orbit_eV": 2.22, "magnetic_order": "none"}, "run_times": {"this_property": ["HSE06 single point with band energies, 2 runs (12 atoms): 10 s (32 k-points, bands at 2 k-points) and 12 s (64 k-points, bands at 1 k-point) on 16 vCPUs (Intel Xeon).", "HSE06+SOC single point with band energies (12 atoms, 32 k-points, bands at 2 k-points): 63 s on 16 vCPUs (Intel Xeon).", "Together these used 23 vCPU-minutes."]}}